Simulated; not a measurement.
{"formula": "Ca3ScIn12", "space_group": "P4/mmm", "property": "relaxed structure and formation energy", "method": {"name": "r²SCAN", "program": "dft", "known_error": "On alloys and other crystals with few anions or none in our tests, it missed measured formation enthalpies by 0.05 eV per atom and volumes by 1.5% on average. Its competing phases and elements may have used any of our builds. Put on one zero, their energies agreed within 0.13 meV per atom in nine of ten, but about one magnetic run in fifty ended in another state."}, "notes": ["A learned potential took the relaxation's first steps, and DFT finished it. No distortion of lower symmetry was looked for, except any that an order of spins or orbitals brings, so the crystal may be unstable against one.", "The hull is built from a list of measured and predicted phases of these elements, in the same method. Most of those were relaxed by a learned potential and then loosely by DFT, which in a few left the potential's cell as it was.", "In our tests the cohesive energies of 22 transition metals missed by 0.4 eV per atom on average, and a compound carries its elements' errors in proportion.", "The states at the Fermi level are averaged over about 0.1 eV.", "A label such as Ca1 counts that element's sites, in the structure's order.", "The formation energy is relative to fcc Ca, hcp Sc (ferromagnetic in r²SCAN, unlike the real metal; the moments lower that metal by about 40 meV per Sc atom) and tetragonal In.", "Our list of phases has no other structure of this formula, so none was compared."], "structure": {"cell": {"a": 4.641, "c": 18.452}, "sites": [["Ca", "1a", 0, 0, 0], ["Ca", "2g", 0, 0, 0.2561], ["Sc", "1b", 0, 0, 0.5], ["In", "1c", 0.5, 0.5, 0], ["In", "1d", 0.5, 0.5, 0.5], ["In", "2h", 0.5, 0.5, 0.2535], ["In", "4i", 0, 0.5, 0.1275], ["In", "4i", 0, 0.5, 0.3819]], "relaxed_in": "r²SCAN", "before_relaxation": {"source": "a calculated one from the Alexandria database", "space_group": "P4/mmm", "cell": {"a": 4.692, "c": 18.528}, "sites": [["Ca", "1a", 0, 0, 0], ["Ca", "2g", 0, 0, 0.2551], ["Sc", "1b", 0, 0, 0.5], ["In", "1c", 0.5, 0.5, 0], ["In", "1d", 0.5, 0.5, 0.5], ["In", "2h", 0.5, 0.5, 0.2533], ["In", "4i", 0, 0.5, 0.1271], ["In", "4i", 0, 0.5, 0.3817]]}}, "values": {"formation_energy_eV_per_atom": -0.407, "energy_above_hull_meV_per_atom": 29, "cohesive_energy_eV_per_atom": 2.85, "band_gap_eV": 0.0, "states_at_fermi_level_per_eV_per_atom": 0.41, "unenhanced_sommerfeld_coefficient_mJ_per_K2_per_mol_of_atoms": 0.96, "density_g_per_cm3": 6.45, "volume_Å3_per_atom": 24.84, "magnetic_order": "none", "dimensions_of_bonding": 3, "is_polar": false, "nearest_neighbours_Å": {"In–In": 3.18, "Sc–In": 3.18, "Ca–In": 3.28}, "neighbours": {"Ca1 and Ca2": "12 In at 3.28 to 3.32 Å [cuboctahedron]", "Sc": "12 In (8 at 3.18 and 4 at 3.28 Å) [cuboctahedron]", "In1 and In3": "4 Ca at 3.28 Å and 8 In at 3.29 to 3.32 Å [cuboctahedron]", "In2": "8 In at 3.18 Å and 4 Sc at 3.28 Å [cuboctahedron]", "In4": "8 In (4 at 3.28, 2 at 3.29 and 2 at 3.30 Å) and 4 Ca (2 at 3.30 and 2 at 3.32 Å) [cuboctahedron]", "In5": "2 Sc at 3.18 Å, 8 In (2 at 3.18, 4 at 3.28 and 2 at 3.32 Å) and 2 Ca at 3.28 Å [cuboctahedron]"}, "lowest_mixture_of_other_formulas": [{"formula": "CaIn2", "space_group": "P6_3/mmc", "share_of_atoms": 0.562, "formation_energy_eV_per_atom": -0.594, "structure_is_from": "the Materials Project"}, {"formula": "Sc2In9", "space_group": "P-3m1", "share_of_atoms": 0.344, "formation_energy_eV_per_atom": -0.297, "structure_is_from": "our own calculations"}, {"formula": "In", "share_of_atoms": 0.094}], "energy_above_that_mixture_meV_per_atom": 29}, "notes_on_the_results": {"notes": ["The relaxed crystal is itself among the listed phases, one from Alexandria.", "No moments survive from a start with parallel spins."]}, "run_times": {"relaxation_and_ground_state": ["The learned potential PET-MAD, first guess at the structure, which DFT may not use (16 atoms): 19 s on 4 vCPUs (AMD EPYC).", "r²SCAN single point, 3 runs (16 atoms): from 13 s (98 k-points, light settings) to 23 s (98 k-points, spin-polarised, light settings) on 4 vCPUs (AMD EPYC), summing to 55 s.", "r²SCAN single point (16 atoms, 600 k-points): 16 s on 16 vCPUs (AMD EPYC).", "r²SCAN relaxation, 2 runs (16 atoms): 13 s (98 k-points, 4 steps) and 38 s (600 k-points, 5 steps) on 16 vCPUs (AMD EPYC).", "r²SCAN single point with band energies (16 atoms, 144 k-points, bands at 70 k-points): 16 s on 16 vCPUs (AMD EPYC).", "Together these used 27 vCPU-minutes."]}}